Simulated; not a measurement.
{"formula": "WMoMn4", "space_group": "F-43m", "property": "altermagnetism and spin splitting", "method": {"name": "r²SCAN", "program": "dft", "known_error": "Its classing of a given order agreed with a second analysis for all 137 antiferromagnets in our tests, so it is as sure as the calculated order and structure."}, "notes": ["The values leave out spin–orbit coupling.", "The remaining notes are on the crystal's structure and ground state.", "r²SCAN can give a metal moments that are too large, or that the real one lacks, and can choose the wrong order."], "caution": "Some of these results are doubtful; see the notes after them.", "values": {"is_altermagnet": false, "largest_spin_moment_within_a_sphere_μB": 2.82, "best_other_order_less_best_altermagnet_meV_per_magnetic_atom": null}, "structure": {"cell": {"a": 6.876}, "sites": [["W", "4a", 0, 0, 0], ["Mo", "4c", 0.25, 0.25, 0.25], ["Mn", "16e", 0.6251, 0.6251, 0.6251]], "relaxed_in": "r²SCAN", "starting_structure": "a calculated one from the Alexandria database"}, "ground_state": {"method": "r²SCAN", "program": "dft", "energy_above_hull_meV_per_atom": 144, "magnetic_order": "antiferromagnetic"}, "notes_on_the_results": {"notes": ["In the calculated order, spins are opposed in 2/3 of the Mn–Mn pairs at 2.43 Å. The real crystal's pattern can be another.", "It isn't an altermagnet, since a translation takes one spin's atoms to the other's, which makes the two spins' bands the same at every k-point. Of the orders that were searched, the best altermagnet lies within 4 meV per Mn of it, which is too close to rank. That compares the best order of each sort on the structure and k-points of the search's rougher runs, and so leaves out what each gains by relaxing.", "The remaining notes are on the crystal's structure and ground state.", "In its magnetic order, a distortion strains the crystal by up to 0.5% and shifts atoms by up to 0.06 Å, which is averaged out in the structure that is given."]}}